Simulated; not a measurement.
{"series": "Core levels after adsorption of compounds of Hf on hydroxylated wurtzite ZnO(0001), with 5.6 bridging OH per nm²", "what_changes": "the ligands", "about": "These values are gathered from the members' own records, and the series may have further members that aren't given here. A pair of members is compared in the methods that have both. The methods disagree on it if two put it in opposite orders, each by more than any stated margin, and it's otherwise too close to tell if one is within that margin. Signs are counted likewise. A percentage is null where the mean size is within the margin. Agreement between methods doesn't show that they're right.", "quantities": [{"quantity": "Hf 4f7/2 binding energy from the clean face's vacuum level, in eV", "methods_and_checks": ["Plane-wave PAW DFT in VASP 6.6.1, as the difference of total energies with and without a core hole, corrected on a surface for the hole's periodic images. Each functional takes the same structure, which r²SCAN+rVV10 in our DFT code relaxed, mostly from a learned potential's proposal. Each element's binding energies are tied to one measured line, so the functionals' agreement on their size shows little, and it's their changes between members that test them. The runs have a frozen core, and on our test molecules r²SCAN's 2p shifts of Al, Si, P and S were on average 6 to 7% larger than all-electron PySCF's, by up to 0.6 eV, and some metals' were off by as large a share or more. A small shift whose initial- and final-state parts nearly cancel can be off by a larger one. A member with unlike atoms of an element gives the sort that its note names. Unless the quantity names an element, that atom can be of another element from one member to the next, as the one that binds comes first. Outside metals each face has its own zero, its vacuum level, so a change of binding energy between faces includes that of their potentials, and spectra wouldn't show it as it stands. Members can differ in their site and coverage, and their own records have the known errors."], "members": [{"member": "HfCl4", "note": "4f7/2 of Hf in HfCl4, bonded to 4 Cl, and to O of the surface; its own record has a doubt; its sort is unchecked against measurements. Its energy was slow to settle, probably as electrons drifted into a level that the hole pulls down, so every functional's value may include some or all of that transfer.", "r²SCAN": 20.2, "HSE06": 20.18, "PBEsol": 19.82}, {"member": "Hf(NMe2)4", "note": "4f7/2 of Hf in Hf(NMe2)4, bonded to 4 N, and to 2 O of the surface; its own record has a doubt; its sort is unchecked against measurements", "r²SCAN": 18.55, "HSE06": 18.49, "PBEsol": 18.27}, {"member": "HfCp(NMe2)3", "note": "4f7/2 of Hf in HfCp(NMe2)3, bonded to 3 N and C, and to 2 O of the surface; its own record has a doubt; its sort is unchecked against measurements", "r²SCAN": 18.19, "HSE06": 18.11, "PBEsol": 18.02}], "agreement": {"margin": 0.1, "all methods": {"on_each_member's_sign": {"agree": 3, "disagree": 0}, "on_each_pair's_order": {"agree": 3, "disagree": 0}}, "HSE06 against r²SCAN": {"on_each_member's_sign": {"agree": 3, "disagree": 0}, "on_each_pair's_order": {"agree": 3, "disagree": 0}, "mean_difference": -0.0533, "mean_absolute_difference_as_percent_of_the_mean_size": 0.3, "mean_absolute_difference_in_changes_between_members_as_percent_of_their_mean_size": 3.0}, "PBEsol against r²SCAN": {"on_each_member's_sign": {"agree": 3, "disagree": 0}, "on_each_pair's_order": {"agree": 3, "disagree": 0}, "mean_difference": -0.277, "mean_absolute_difference_as_percent_of_the_mean_size": 1.5, "mean_absolute_difference_in_changes_between_members_as_percent_of_their_mean_size": 10.4}}}, {"quantity": "shift of the named atom's line from the free molecule's, in eV", "methods_and_checks": ["Plane-wave PAW DFT in VASP 6.6.1, as the difference of total energies with and without a core hole, corrected on a surface for the hole's periodic images. Each functional takes the same structure, which r²SCAN+rVV10 in our DFT code relaxed, mostly from a learned potential's proposal. Each element's binding energies are tied to one measured line, so the functionals' agreement on their size shows little, and it's their changes between members that test them. The runs have a frozen core, and on our test molecules r²SCAN's 2p shifts of Al, Si, P and S were on average 6 to 7% larger than all-electron PySCF's, by up to 0.6 eV, and some metals' were off by as large a share or more. A small shift whose initial- and final-state parts nearly cancel can be off by a larger one. A member with unlike atoms of an element gives the sort that its note names. Unless the quantity names an element, that atom can be of another element from one member to the next, as the one that binds comes first. Outside metals each face has its own zero, its vacuum level, so a change of binding energy between faces includes that of their potentials, and spectra wouldn't show it as it stands. Members can differ in their site and coverage, and their own records have the known errors."], "members": [{"member": "HfCl4", "note": "4f7/2 of Hf in HfCl4, bonded to 4 Cl, and to O of the surface; counted from free HfCl4's Hf bonded to 4 Cl; its own record has a doubt; its sort is unchecked against measurements. Its energy was slow to settle, probably as electrons drifted into a level that the hole pulls down, so every functional's value may include some or all of that transfer.", "r²SCAN": -4.07, "HSE06": -4.09, "PBEsol": -4.07}, {"member": "Hf(NMe2)4", "note": "4f7/2 of Hf in Hf(NMe2)4, bonded to 4 N, and to 2 O of the surface; counted from free Hf(NMe2)4's Hf bonded to 4 N; its own record has a doubt; its sort is unchecked against measurements", "r²SCAN": -1.64, "HSE06": -1.69, "PBEsol": -1.65}, {"member": "HfCp(NMe2)3", "note": "4f7/2 of Hf in HfCp(NMe2)3, bonded to 3 N and C, and to 2 O of the surface; counted from free HfCp(NMe2)3's Hf bonded to 3 N and 5 C; its own record has a doubt; its sort is unchecked against measurements", "r²SCAN": -2.25, "HSE06": -2.28, "PBEsol": -2.15}], "agreement": {"margin": 0.1, "all methods": {"on_each_member's_sign": {"agree": 3, "disagree": 0}, "on_each_pair's_order": {"agree": 3, "disagree": 0}}, "HSE06 against r²SCAN": {"on_each_member's_sign": {"agree": 3, "disagree": 0}, "on_each_pair's_order": {"agree": 3, "disagree": 0}, "mean_difference": -0.0333, "mean_absolute_difference_as_percent_of_the_mean_size": 1.3, "mean_absolute_difference_in_changes_between_members_as_percent_of_their_mean_size": 1.2}, "PBEsol against r²SCAN": {"on_each_member's_sign": {"agree": 3, "disagree": 0}, "on_each_pair's_order": {"agree": 3, "disagree": 0}, "mean_difference": 0.03, "mean_absolute_difference_as_percent_of_the_mean_size": 1.4, "mean_absolute_difference_in_changes_between_members_as_percent_of_their_mean_size": 4.5}}}, {"quantity": "shift from the substrate's own line, of a surface atom that the species has changed, in eV", "methods_and_checks": ["Plane-wave PAW DFT in VASP 6.6.1, as the difference of total energies with and without a core hole, corrected on a surface for the hole's periodic images. Each functional takes the same structure, which r²SCAN+rVV10 in our DFT code relaxed, mostly from a learned potential's proposal. Each element's binding energies are tied to one measured line, so the functionals' agreement on their size shows little, and it's their changes between members that test them. The runs have a frozen core, and on our test molecules r²SCAN's 2p shifts of Al, Si, P and S were on average 6 to 7% larger than all-electron PySCF's, by up to 0.6 eV, and some metals' were off by as large a share or more. A small shift whose initial- and final-state parts nearly cancel can be off by a larger one. A member with unlike atoms of an element gives the sort that its note names. Unless the quantity names an element, that atom can be of another element from one member to the next, as the one that binds comes first. Outside metals each face has its own zero, its vacuum level, so a change of binding energy between faces includes that of their potentials, and spectra wouldn't show it as it stands. Members can differ in their site and coverage, and their own records have the known errors."], "members": [{"member": "HfCl4", "note": "2p3/2 of surface Zn bonded to 3 O, and to Cl of the species; the mean of 1 at 0.43 and 1 at 0.78 in r²SCAN; its own record has a doubt; its sort is unchecked against measurements. Its polar slab has a field that, by a PBEsol test of one ending, lowers the top's lines against the substrate's own by roughly 0.2 eV, which can be most of a shift.", "r²SCAN": 0.61, "HSE06": 0.66, "PBEsol": 0.52}, {"member": "Hf(NMe2)4", "note": "2p3/2 of surface Zn bonded to 3 O, and to N of the species; its own record has a doubt; its sort is unchecked against measurements. Its polar slab has a field that, by a PBEsol test of one ending, lowers the top's lines against the substrate's own by roughly 0.2 eV, which can be most of a shift.", "r²SCAN": 0.08, "HSE06": 0.11, "PBEsol": 0.01}, {"member": "HfCp(NMe2)3", "note": "2p3/2 of surface Zn bonded to 3 O, and to N of the species; its own record has a doubt; its sort is unchecked against measurements. Its energy was slow to settle, probably as electrons drifted into a level that the hole pulls down, so every functional's value may include some or all of that transfer. Its polar slab has a field that, by a PBEsol test of one ending, lowers the top's lines against the substrate's own by roughly 0.2 eV, which can be most of a shift.", "HSE06": 0.11, "PBEsol": 0.03}]}, {"quantity": "N 1s binding energy from the clean face's vacuum level, in eV", "methods_and_checks": ["Plane-wave PAW DFT in VASP 6.6.1, as the difference of total energies with and without a core hole, corrected on a surface for the hole's periodic images. Each functional takes the same structure, which r²SCAN+rVV10 in our DFT code relaxed, mostly from a learned potential's proposal. Each element's binding energies are tied to one measured line, so the functionals' agreement on their size shows little, and it's their changes between members that test them. The runs have a frozen core, and on our test molecules r²SCAN's 2p shifts of Al, Si, P and S were on average 6 to 7% larger than all-electron PySCF's, by up to 0.6 eV, and some metals' were off by as large a share or more. A small shift whose initial- and final-state parts nearly cancel can be off by a larger one. A member with unlike atoms of an element gives the sort that its note names. Unless the quantity names an element, that atom can be of another element from one member to the next, as the one that binds comes first. Outside metals each face has its own zero, its vacuum level, so a change of binding energy between faces includes that of their potentials, and spectra wouldn't show it as it stands. Members can differ in their site and coverage, and their own records have the known errors."], "members": [{"member": "Hf(NMe2)4", "note": "1s of N in Hf(NMe2)4, bonded to 2 C and Hf, and to Zn of the surface; its own record has a doubt; its sort is unchecked against measurements", "r²SCAN": 401.26, "HSE06": 401.28, "PBEsol": 401.45}, {"member": "HfCp(NMe2)3", "note": "1s of N in HfCp(NMe2)3, bonded to 2 C and Hf, and to Zn of the surface; its own record has a doubt; its sort is unchecked against measurements", "r²SCAN": 400.96, "HSE06": 400.96, "PBEsol": 401.24}], "agreement": {"margin": 0.1, "all methods": {"on_each_member's_sign": {"agree": 2, "disagree": 0}, "on_each_pair's_order": {"agree": 1, "disagree": 0}}, "HSE06 against r²SCAN": {"on_each_member's_sign": {"agree": 2, "disagree": 0}, "on_each_pair's_order": {"agree": 1, "disagree": 0}, "mean_difference": 0.01, "mean_absolute_difference_as_percent_of_the_mean_size": 0.0, "mean_absolute_difference_in_changes_between_members_as_percent_of_their_mean_size": 6.7}, "PBEsol against r²SCAN": {"on_each_member's_sign": {"agree": 2, "disagree": 0}, "on_each_pair's_order": {"agree": 1, "disagree": 0}, "mean_difference": 0.235, "mean_absolute_difference_as_percent_of_the_mean_size": 0.1, "mean_absolute_difference_in_changes_between_members_as_percent_of_their_mean_size": 30.0}}}, {"quantity": "C 1s binding energy from the clean face's vacuum level, in eV", "methods_and_checks": ["Plane-wave PAW DFT in VASP 6.6.1, as the difference of total energies with and without a core hole, corrected on a surface for the hole's periodic images. Each functional takes the same structure, which r²SCAN+rVV10 in our DFT code relaxed, mostly from a learned potential's proposal. Each element's binding energies are tied to one measured line, so the functionals' agreement on their size shows little, and it's their changes between members that test them. The runs have a frozen core, and on our test molecules r²SCAN's 2p shifts of Al, Si, P and S were on average 6 to 7% larger than all-electron PySCF's, by up to 0.6 eV, and some metals' were off by as large a share or more. A small shift whose initial- and final-state parts nearly cancel can be off by a larger one. A member with unlike atoms of an element gives the sort that its note names. Unless the quantity names an element, that atom can be of another element from one member to the next, as the one that binds comes first. Outside metals each face has its own zero, its vacuum level, so a change of binding energy between faces includes that of their potentials, and spectra wouldn't show it as it stands. Members can differ in their site and coverage, and their own records have the known errors."], "members": [{"member": "Hf(NMe2)4", "note": "1s of C in Hf(NMe2)4, bonded to 3 H and N; the mean of 4 at 288.28 and 4 at 288.53 in r²SCAN; its own record has a doubt; its sort is unchecked against measurements", "r²SCAN": 288.41, "HSE06": 288.39, "PBEsol": 288.42}, {"member": "HfCp(NMe2)3", "note": "1s of C in HfCp(NMe2)3, bonded to 3 H and N; the mean of 4 at 287.86 and 2 at 288.19 in r²SCAN; its own record has a doubt; its sort is unchecked against measurements", "r²SCAN": 287.97, "HSE06": 287.93, "PBEsol": 288.08}], "agreement": {"margin": 0.1, "all methods": {"on_each_member's_sign": {"agree": 2, "disagree": 0}, "on_each_pair's_order": {"agree": 1, "disagree": 0}}, "HSE06 against r²SCAN": {"on_each_member's_sign": {"agree": 2, "disagree": 0}, "on_each_pair's_order": {"agree": 1, "disagree": 0}, "mean_difference": -0.03, "mean_absolute_difference_as_percent_of_the_mean_size": 0.0, "mean_absolute_difference_in_changes_between_members_as_percent_of_their_mean_size": 4.5}, "PBEsol against r²SCAN": {"on_each_member's_sign": {"agree": 2, "disagree": 0}, "on_each_pair's_order": {"agree": 1, "disagree": 0}, "mean_absolute_difference_as_percent_of_the_mean_size": 0.0, "mean_absolute_difference_in_changes_between_members_as_percent_of_their_mean_size": 22.7}}}]}